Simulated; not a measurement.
{"formula": "BaLaAg10", "space_group": "Pmmm", "property": "electric field gradients and quadrupole couplings", "method": {"name": "r²SCAN", "program": "dft", "known_error": "In our tests on 74 crystals, 83 quadrupole couplings of various elements lay typically 10% from the measured ones, and within 25% four times in five, though small ones can be far off."}, "notes": ["The gradients are for atoms at rest. Vzz is the tensor's principal value of largest size. A coupling is the size of eQVzz/h, for the isotope's tabulated quadrupole moment Q (Stone, IAEA, INDC(NDS)-0833, 2021). A site's number counts its element's sites in the structure's order."], "caution": "Some of these results are doubtful; see the notes after them.", "values": {"sites": {"Ba": {"Vzz_1e21_V_per_m2": 10.1, "asymmetry": 0.13, "isotope": "137Ba", "quadrupole_coupling_size_MHz": 57.8, "highest_NQR_line_MHz": 29.0}, "La": {"Vzz_1e21_V_per_m2": 8.57, "asymmetry": 0.23, "Vzz_axis": "along a", "isotope": "139La", "quadrupole_coupling_size_MHz": 42.7, "highest_NQR_line_MHz": 9.1}, "Ag1": {"Vzz_1e21_V_per_m2": 7.4, "asymmetry": 0.47}, "Ag2": {"Vzz_1e21_V_per_m2": 10.1, "asymmetry": 0.5}, "Ag3": {"Vzz_1e21_V_per_m2": -6.66, "asymmetry": 0.19}, "Ag4": {"Vzz_1e21_V_per_m2": -7.28, "asymmetry": 0.14}, "Ag5": {"Vzz_1e21_V_per_m2": 9.32, "asymmetry": 0.39}}}, "structure": {"cell": {"a": 4.611, "b": 5.755, "c": 9.932}, "sites": [["Ba", "1a", 0, 0, 0], ["La", "1g", 0, 0.5, 0.5], ["Ag", "1d", 0.5, 0, 0.5], ["Ag", "1f", 0.5, 0.5, 0], ["Ag", "2q", 0, 0, 0.3392], ["Ag", "2r", 0, 0.5, 0.1735], ["Ag", "4v", 0.5, 0.2562, 0.259]], "relaxed_in": "r²SCAN", "starting_structure": "a calculated one from the Alexandria database"}, "ground_state": {"method": "r²SCAN", "program": "dft", "energy_above_hull_meV_per_atom": 21, "magnetic_order": "none"}, "notes_on_the_results": {"notes": ["At Ba, Ag1, Ag2, Ag3, Ag4 and Ag5, a coarser mesh of k-points may change the gradient by up to a quarter, or by 0.04 × 10²¹ V/m² where it is small."]}, "run_times": {"this_property": ["r²SCAN single point with electric field gradients, 2 runs (12 atoms): 9 s (336 k-points) and 29 s (770 k-points) on 16 vCPUs."]}}